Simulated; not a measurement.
{"formula": "Li2WSiN4", "space_group": "I-4", "property": "orbital make-up of the electronic states", "method": {"name": "r²SCAN, with Löwdin's projections of the states", "program": "our DFT code", "known_error": "In our tests on 61 crystals, our DFT code and VASP agreed within 0.05 eV on a centre and 1 point on a share nine times in ten, but another choice of orbitals often changes a share by 10 to 60% of itself, and typically moves a centre by 0.1 eV, or by 0.3 for an early metal's d and 0.7 for a metal's p."}, "notes": ["Our DFT code projects the states on free atoms' orbitals, made orthogonal by Löwdin's method, and our own script averages over energy, so counts and shares are approximate.", "A shell's centre is the mean energy of the middle 80% of its filled states, over all its element's atoms, and its marks are the means around their 10% and 90% points. Its count includes its share of the bonds, so a formally empty shell has one too.", "What a shell has below the lowest energy that is counted, as in the 2s bands of N, O and F, is left out, so its count can be short.", "Energies are from the valence-band top, and states are counted down to −12 eV. A shell may have gaps between its marks, so its centre is a mean and needn't be a level. Weight in a distant band can pull a mark far out, and the centre too.", "The shares of the highest filled and the lowest empty state are means over any states that are degenerate with them. Those within 0.3 eV can differ, since a flatter band nearby can outweigh that state.", "The rest of the states lies in shells that aren't named, such as most elements' outer s, or in no orbital, as between the atoms. Most metals' empty p shells aren't projected on, so their neighbours' counts and shares take in part of that weight.", "These states are calculated without spin–orbit coupling, which would split W 5d.", "The remaining notes are on the crystal's structure and ground state.", "The gap in r²SCAN is typically 20 to 30% too narrow, by our tests."], "values": {"filled_shells": {"W 5d": {"electrons_per_atom": 3.5, "centre_eV": -3.57, "lower_mark_eV": -5.6, "upper_mark_eV": -1.7}, "Si 3p": {"electrons_per_atom": 1.0, "centre_eV": -4.11, "lower_mark_eV": -4.9, "upper_mark_eV": -1.8}, "N 2p": {"electrons_per_atom": 4.3, "centre_eV": -2.31, "lower_mark_eV": -5.1, "upper_mark_eV": -0.4}}, "shares_within_0.3_eV_of_the_valence_band_top_percent": {"N 2p": 93, "W 5d": 2, "the rest": 4}, "shares_within_0.3_eV_of_the_conduction_band_bottom_percent": {"W 5d": 66, "N 2p": 13, "the rest": 21}, "shares_of_the_highest_filled_state_percent": {"N 2p": 96, "the rest": 4}, "shares_of_the_lowest_empty_state_percent": {"W 5d": 68, "N 2p": 9, "the rest": 23}}, "structure": {"cell": {"a": 4.662, "c": 8.383}, "sites": [["Li", "2a", 0, 0, 0], ["Li", "2c", 0, 0.5, 0.25], ["W", "2b", 0, 0, 0.5], ["Si", "2d", 0, 0.5, 0.75], ["N", "8g", 0.1887, 0.2638, 0.6286]], "relaxed_in": "r²SCAN", "starting_structure": "a calculated one from the Alexandria database"}, "ground_state": {"method": "r²SCAN", "program": "our DFT code", "energy_above_hull_meV_per_atom": 29, "magnetic_order": "none"}, "run_times": {"this_property": ["Our DFT code, r²SCAN single point with density of states (8 atoms, 6×6×6 k-mesh, 14×14×14 k-mesh for the density of states): 24 s on 16 vCPUs (Intel Xeon)."]}}